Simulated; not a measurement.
{"formula": "KPbP", "space_group": "P6_3mc", "property": "orbital make-up of the electronic states", "method": {"name": "r²SCAN+rVV10, with Löwdin's projections of the states", "program": "our DFT code", "known_error": "In our tests on 61 crystals, our DFT code and VASP agreed within 0.05 eV on a centre and 1 point on a share nine times in ten, but another choice of orbitals often changes a share by 10 to 60% of itself, and typically moves a centre by 0.1 eV, or by 0.3 for an early metal's d and 0.7 for a metal's p."}, "notes": ["Our DFT code projects the states on free atoms' orbitals, made orthogonal by Löwdin's method, and our own script averages over energy, so counts and shares are approximate.", "A shell's centre is the mean energy of the middle 80% of its filled states, over all its element's atoms, and its marks are the means around their 10% and 90% points. Its count includes its share of the bonds, so a formally empty shell has one too.", "Energies are from the valence-band top, and states are counted down to −17 eV. A shell may have gaps between its marks, so its centre is a mean and needn't be a level. Weight in a distant band can pull a mark far out, and the centre too.", "The shares of the highest filled and the lowest empty state are means over any states that are degenerate with them. Those within 0.3 eV can differ, since a flatter band nearby can outweigh that state.", "The rest of the states lies in shells that aren't named, such as most elements' outer s, or in no orbital, as between the atoms. At the lowest empty state it is so large that the named shells are a poor description. Most metals' empty p shells aren't projected on, so their neighbours' counts and shares take in part of that weight.", "These states are calculated without spin–orbit coupling, which would split Pb 6p."], "caution": "The crystal's structure or ground state is in some doubt; see the notes after the results.", "structure": {"cell": {"a": 4.14, "c": 12.367}, "sites": [["K", "2b", "1/3", "2/3", 0], ["Pb", "2a", 0, 0, 0.2264], ["P", "2b", "1/3", "2/3", 0.3329]], "relaxed_in": "r²SCAN+rVV10", "starting_structure": "a calculated one, made by putting other elements into a structure from the Materials Project or the Crystallography Open Database and relaxing it with the learned potential PET-OMat"}, "values": {"filled_shells": {"K 3p": {"electrons_per_atom": 6.0, "centre_eV": -14.68, "lower_mark_eV": -14.8, "upper_mark_eV": -14.6}, "Pb 6s": {"electrons_per_atom": 1.7, "centre_eV": -8.14, "lower_mark_eV": -11.1, "upper_mark_eV": -4.0}, "Pb 6p": {"electrons_per_atom": 2.3, "centre_eV": null, "lower_mark_eV": null, "upper_mark_eV": -1.0}, "P 3p": {"electrons_per_atom": 3.9, "centre_eV": -2.04, "lower_mark_eV": -5.4, "upper_mark_eV": -0.8}}, "shares_within_0.3_eV_of_the_valence_band_top_percent": {"P 3p": 66, "Pb 6p": 17, "Pb 6s": 9, "the rest": 9}, "shares_within_0.3_eV_of_the_conduction_band_bottom_percent": {"Pb 6p": 43, "P 3p": 15, "Pb 6s": 7, "the rest": 35}, "shares_of_the_highest_filled_state_percent": {"P 3p": 70, "Pb 6s": 12, "Pb 6p": 11, "the rest": 7}, "shares_of_the_lowest_empty_state_percent": {"Pb 6p": 51, "P 3p": 6, "Pb 6s": 3, "the rest": 40}}, "ground_state": {"method": "r²SCAN+rVV10", "program": "our DFT code", "energy_above_hull_meV_per_atom": 5, "magnetic_order": "none"}, "notes_on_the_results": {"notes": ["Part of Pb 6p lies far down, among the s bands, which pull its lower mark down to −9.0 eV, and can pull its centre too, which comes out at −2.72 eV, so neither is given as a value.", "The highest energy at which K 3p holds most of the states is −14.54 eV, and the next band begins 2.60 eV above that.", "The remaining notes are on the crystal's structure and ground state.", "Spin–orbit coupling narrows the gap in r²SCAN+rVV10 little, if at all. In our tests on such compounds of Pb, Bi or Po, that gap was typically 20 to 30% narrower than HSE06's, which may itself be too wide."]}, "run_times": {"this_property": ["Our DFT code, r²SCAN+rVV10 single point with density of states (6 atoms, 192 k-points, 1,280-point k-mesh for the density of states): 8 s on 16 vCPUs (AMD EPYC)."]}}